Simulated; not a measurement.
{"formula": "CaPtP2", "space_group": "P2/m", "property": "plasma frequency and Fermi velocity", "method": {"name": "r²SCAN", "program": "The DFT code and BoltzTraP2 26.3.1", "known_error": "In our tests on 28 metals, its plasma frequencies missed the measured ones by 13% in the median and were mostly too high, most of all in the magnets Fe and FeSn, at 1.7 and 2.6 times the measured."}, "notes": ["BoltzTraP2 interpolated the bands from 689 irreducible k-points. The sums over the Fermi surface are at 300 K, without spin–orbit coupling. The plasma frequency is Drude's, unscreened. All electrons are taken to have one mean free path λ, which isn't calculated. Correlations that make electrons heavier are left out."], "structure": {"cell": {"a": 4.534, "b": 3.849, "c": 4.605, "beta": 95.64}, "sites": [["Ca", "1a", 0, 0, 0], ["Pt", "1g", 0.5, 0, 0.5], ["P", "2n", 0.2272, 0.5, 0.619]], "relaxed_in": "r²SCAN", "starting_structure": "a calculated one from the Alexandria database"}, "values": {"plasma_frequency_eV": 2.15, "rms_fermi_velocity_1e5_m_per_s": 6.52, "resistivity_times_mean_free_path_1e-16_ohm_m2": 73.2, "lowest_plasma_frequency_eV": 1.39, "highest_plasma_frequency_eV": 2.47, "resistivity_times_mean_free_path_along_best_axis_1e-16_ohm_m2": 57.3, "resistivity_times_mean_free_path_along_worst_axis_1e-16_ohm_m2": 129}, "ground_state": {"method": "r²SCAN", "program": "dft", "energy_above_hull_meV_per_atom": 84, "magnetic_order": "none"}, "notes_on_the_results": {"notes": ["The plasma frequency is 2.47 eV along b, 2.43 at 3° from the normal to the bc plane and 1.39 at 3° from c, with a root mean square of 2.15. On their own k-mesh, these sums have 0.084 states per eV and atom at the Fermi level.", "The resistivity times λ is 57.3 × 10⁻¹⁶ Ω m² normal to the bc plane, 63.2 along b and 129 along c, with a harmonic mean of 73.2."]}, "run_times": {"this_property": ["r²SCAN single point with band energies, 2 runs (4 atoms, 540 k-points): 9 s (bands at 320 k-points) and 11 s (bands at 252 k-points) on 4 vCPUs (AMD EPYC).", "r²SCAN single point with band energies (4 atoms, 540 k-points, bands at 689 k-points): 8 s on 16 vCPUs (AMD EPYC).", "BoltzTraP2, band interpolation and Boltzmann transport, 2 runs (4 atoms, 2 bands): 7 s (252 irreducible k-points) and 7 s (689 irreducible k-points) on 4 vCPUs (AMD EPYC).", "Together these used 4.4 vCPU-minutes."]}}